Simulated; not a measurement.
{"material": "amorphous Be₀.₅Hf₀.₅O₀.₉₁N₀.₃₉ on monolayer MoS₂", "family": "amorphous insulators on monolayer channels", "design": {"channel": "MoS2", "host": "Hf", "guest": "Be", "share": 0.5, "nitrogen": 0.3}, "what": "one periodic stack of amorphous Be₀.₅Hf₀.₅O₀.₉₁N₀.₃₉ and monolayer MoS₂, with two interfaces", "formula": "Be29Hf29Mo12H8N24O55S24", "method": "A stack is periodic, with one perfect trigonal prismatic sheet of 12 formula units between the two faces of a film of the insulator. The film was melted and quenched alone by the learned potential PET-MAD, with every mass set to 25 u, and four hydrogens on each face, which extra anions balance (two H₂O in an oxide). Restraints kept it within 21 Å, the anions apart, and each hydrogen on an anion near its face. That potential, with D3's dispersion, laid the sheet on the film and set the stack's height. Then r²SCAN+rVV10 relaxed its atoms for up to about eight steps at Γ, and r²SCAN at one other k-point lined up the sheet and the film's middle by the potentials at their atoms. The insulator's edges are medians over 6 cells of the glass alone, which PET-MAD quenched and r²SCAN relaxed. They are from PBE0 with 1/ε∞ of exact exchange, in one snapshot of PET-MAD's zero-point and 300 K vibrations. The sheet is cut from the 2H crystal, as r²SCAN+rVV10 relaxes that. Its edges are the free sheet's in HSE06, each moved as spin–orbit coupling moves r²SCAN's. The code is our DFT code, but for the crystal, the spin–orbit shifts and the glass's ε∞, which are VASP's.", "check_against_measurements": {"summary": "This method failed its check, against 20 barriers for holes by photoemission on MoS₂ and WS₂ of one or more layers. A change of insulator was 1.31 eV off (root mean square), where 0.5 was allowed and predicting no change gives 1.28. The values were 1.0 eV off, and the worst, one each of TiO₂ and ZnO, 2.5 eV. Three changes of channel on silica were 0.95 eV off, against 0.57. Six conduction edges by internal photoemission were from 0.4 eV too low to 1.4 eV too high. These figures are from before hydrogen was tethered to the anions in the melt. The channel's gap, which the barrier for electrons subtracts, is unchecked, as are the density, the permittivity and the bonds.", "properties": {}}, "caveats": ["The barriers rest on the dipoles of the film's faces, which the potential and the assumed amount of hydrogen set, and the standard errors leave that out. The potential feels no long-range field, and nothing keeps a film unpolarised. So a stack's barriers are for the film's middle, between faces whose own can differ by 2 eV. An insulator that is grown on a sheet may meet it quite differently, and its screening of the sheet's gap isn't included.", "A stack has a gap if r²SCAN gives it over 0.3 eV at its one k-point. The others are averaged in, and the mean is unsound if they are the majority.", "By our own rule, a cell is partly crystallised if its cations' strongest Bragg peak is over half a perfect crystal's. Glassy ones have 0.15 to 0.4 of it, and some lie between.", "The hybrid's gaps of these glasses can miss those of real films by about 2 eV either way. Silica's is 9.9 eV against a measured 8.9 (Afanas'ev and Stesmans, 2000).", "The quick quench leaves defects in some films, such as molecules of water, or silicon with under four anions."], "against_photoemission": "This very pair wasn't compared. In the check's Hf₀.₆₄Al₀.₃₆O₁.₈₂ on multilayer MoS₂, the barrier for holes is 0.34 eV below one group's measured value. In the check's HfO₂ on multilayer MoS₂, the barrier for holes is 0.19 eV above the median of 2 series of measurements (whose values span 0.2 eV). Nitrogen moves the valence edge, and this design may miss by another amount.", "this_stack": {"electron_barrier_ev": 2.01, "hole_barrier_ev": 0.679, "r2scan_gap_at_one_k_point_ev": 1.467}, "mean_of_all_stacks": {"electron_barrier_ev": 2.311, "hole_barrier_ev": 0.383, "percent_with_a_gap": 100.0}, "partly_crystallised": false, "strongest_bragg_peak_of_the_cations": 0.185, "closest_pair_across_without_hydrogen": {"atoms": "S–O", "angstrom": 2.74}, "hydrogens_on_no_anion": 0, "oxygens_with_two_or_more_hydrogens": 0, "quench_ps": 14.4, "structure_from_learned_potential": {"lattice_angstrom": [[11.0, 0.0, 0.0], [-5.5, 9.526, 0.0], [0.0, 0.0, 22.915]], "sites_fractional": [["Mo", 0.1724, 0.6877, 0.0611], ["S", 0.8384, 0.3533, 0.9939], ["S", 0.8393, 0.3541, 0.1291], ["Mo", 0.3386, 0.0211, 0.0609], ["S", 0.0062, 0.687, 0.9928], ["S", 0.0062, 0.6906, 0.1283], ["Mo", 0.1727, 0.1885, 0.0606], ["S", 0.838, 0.855, 0.992], ["S", 0.84, 0.8596, 0.1264], ["Mo", 0.3381, 0.5208, 0.0621], ["S", 0.007, 0.19, 0.9924], ["S", 0.0052, 0.1871, 0.1283], ["Mo", 0.5045, 0.8549, 0.0618], ["S", 0.1725, 0.5208, 0.9936], ["S", 0.1718, 0.5219, 0.1296], ["Mo", 0.5042, 0.3525, 0.0617], ["S", 0.1736, 0.0229, 0.9923], ["S", 0.1714, 0.0214, 0.1284], ["Mo", 0.6716, 0.6884, 0.061], ["S", 0.3402, 0.3562, 0.9935], ["S", 0.338, 0.3539, 0.1294], ["Mo", 0.8385, 0.0231, 0.0593], ["S", 0.5019, 0.6881, 0.9948], ["S", 0.5059, 0.6886, 0.1298], ["Mo", 0.671, 0.1868, 0.0614], ["S", 0.3386, 0.8544, 0.9933], ["S", 0.3373, 0.8544, 0.1293], ["Mo", 0.8407, 0.5208, 0.0615], ["S", 0.5052, 0.1878, 0.9934], ["S", 0.5044, 0.1865, 0.1294], ["Mo", 0.0059, 0.8559, 0.0598], ["S", 0.673, 0.5181, 0.9953], ["S", 0.6733, 0.521, 0.1284], ["Mo", 0.0062, 0.3545, 0.0613], ["S", 0.6693, 0.0205, 0.9928], ["S", 0.673, 0.0215, 0.1289], ["O", 0.3521, 0.0616, 0.6599], ["Be", 0.3857, 0.207, 0.2986], ["O", 0.4314, 0.0529, 0.8448], ["O", 0.8626, 0.8904, 0.7049], ["Be", 0.3466, 0.7045, 0.6728], ["Hf", 0.9642, 0.3697, 0.5275], ["Be", 0.4396, 0.8202, 0.7796], ["O", 0.7699, 0.0848, 0.8298], ["O", 0.2763, 0.8019, 0.6779], ["Be", 0.2874, 0.9095, 0.8313], ["O", 0.3423, 0.992, 0.4704], ["Hf", 0.7186, 0.1992, 0.4232], ["Hf", 0.3051, 0.3507, 0.5293], ["O", 0.8359, 0.166, 0.4962], ["Be", 0.7615, 0.562, 0.6449], ["Be", 0.1804, 0.065, 0.5239], ["O", 0.7626, 0.6221, 0.7801], ["O", 0.0647, 0.9232, 0.5511], ["N", 0.6088, 0.2976, 0.8018], ["Be", 0.1936, 0.0821, 0.8123], ["Hf", 0.6724, 0.4259, 0.5027], ["Be", 0.4586, 0.9267, 0.4794], ["N", 0.076, 0.3832, 0.2942], ["O", 0.3122, 0.0993, 0.3514], ["O", 0.0938, 0.28, 0.5237], ["O", 0.1989, 0.4001, 0.4158], ["O", 0.8414, 0.8636, 0.8338], ["O", 0.2761, 0.2445, 0.2769], ["Be", 0.9207, 0.2997, 0.3213], ["O", 0.368, 0.6743, 0.7373], ["O", 0.0605, 0.2615, 0.8204], ["Hf", 0.2738, 0.3601, 0.7832], ["Be", 0.7367, 0.9245, 0.8283], ["N", 0.7196, 0.5805, 0.4398], ["Hf", 0.5918, 0.4337, 0.7447], ["Hf", 0.0803, 0.6566, 0.6564], ["Hf", 0.6285, 0.455, 0.331], ["Be", 0.0812, 0.7923, 0.5364], ["Be", 0.6429, 0.2211, 0.298], ["O", 0.9178, 0.7025, 0.6282], ["O", 0.2061, 0.1548, 0.4655], ["O", 0.6172, 0.6501, 0.3422], ["N", 0.1102, 0.5964, 0.3887], ["O", 0.6811, 0.5175, 0.5803], ["O", 0.3376, 0.4024, 0.6173], ["O", 0.1596, 0.932, 0.8237], ["Hf", 0.2755, 0.1916, 0.6516], ["Hf", 0.2175, 0.8076, 0.4174], ["Hf", 0.5683, 0.7013, 0.73], ["N", 0.7719, 0.4491, 0.6961], ["O", 0.1465, 0.5303, 0.501], ["Be", 0.2099, 0.9336, 0.3254], ["N", 0.8525, 0.417, 0.468], ["Hf", 0.3172, 0.6894, 0.5453], ["O", 0.5385, 0.2729, 0.2813], ["N", 0.879, 0.2583, 0.7378], ["O", 0.317, 0.2232, 0.8316], ["O", 0.6134, 0.1379, 0.6255], ["O", 0.0668, 0.8266, 0.3713], ["O", 0.0946, 0.0695, 0.7602], ["Hf", 0.7916, 0.2852, 0.6637], ["N", 0.5732, 0.2101, 0.5023], ["Be", 0.1656, 0.1047, 0.3102], ["O", 0.0468, 0.7368, 0.4752], ["Be", 0.4615, 0.9647, 0.3328], ["Be", 0.45, 0.206, 0.8339], ["O", 0.3908, 0.3023, 0.7202], ["Hf", 0.4111, 0.1982, 0.4347], ["O", 0.8288, 0.7349, 0.2283], ["N", 0.6302, 0.6315, 0.8837], ["O", 0.6118, 0.3006, 0.3927], ["N", 0.8089, 0.334, 0.2849], ["N", 0.3134, 0.1744, 0.565], ["O", 0.9247, 0.6752, 0.8505], ["O", 0.0415, 0.6151, 0.2571], ["Be", 0.3742, 0.9557, 0.6945], ["N", 0.4822, 0.5284, 0.7837], ["Be", 0.5356, 0.6533, 0.835], ["Be", 0.9004, 0.5108, 0.2843], ["Be", 0.0468, 0.3868, 0.7296], ["Hf", 0.2477, 0.3804, 0.3283], ["N", 0.9355, 0.4024, 0.8425], ["N", 0.4832, 0.913, 0.5527], ["O", 0.6372, 0.7882, 0.4287], ["Be", 0.9031, 0.2383, 0.8147], ["Be", 0.2402, 0.6307, 0.7842], ["Hf", 0.5742, 0.6337, 0.591], ["O", 0.2307, 0.5742, 0.6314], ["N", 0.581, 0.8108, 0.806], ["Hf", 0.4515, 0.0889, 0.5664], ["N", 0.1509, 0.3329, 0.7043], ["O", 0.065, 0.0816, 0.6411], ["Hf", 0.6283, 0.9478, 0.6164], ["Be", 0.9117, 0.0717, 0.3461], ["Hf", 0.8981, 0.5265, 0.778], ["O", 0.5991, 0.0885, 0.3348], ["Hf", 0.9153, 0.5991, 0.4157], ["O", 0.5996, 0.9976, 0.4452], ["Hf", 0.9193, 0.8839, 0.6147], ["O", 0.0169, 0.7192, 0.7328], ["O", 0.8315, 0.9087, 0.3342], ["N", 0.7343, 0.8473, 0.5704], ["O", 0.1158, 0.9591, 0.2786], ["O", 0.3514, 0.7647, 0.4626], ["Be", 0.1614, 0.5162, 0.4322], ["O", 0.4996, 0.9773, 0.7369], ["O", 0.2969, 0.7832, 0.8116], ["O", 0.5534, 0.5177, 0.2544], ["O", 0.8254, 0.0971, 0.6446], ["N", 0.8813, 0.1905, 0.3779], ["N", 0.4354, 0.5874, 0.5242], ["Hf", 0.9678, 0.1261, 0.7102], ["Be", 0.5035, 0.6053, 0.2922], ["N", 0.3545, 0.5832, 0.3016], ["O", 0.2369, 0.5115, 0.8243], ["Hf", 0.9268, 0.7993, 0.3025], ["N", 0.3068, 0.8518, 0.332], ["Hf", 0.5307, 0.5677, 0.4341], ["Be", 0.7785, 0.6915, 0.8454], ["O", 0.4369, 0.398, 0.3728], ["Hf", 0.9724, 0.8524, 0.7752], ["O", 0.0823, 0.5401, 0.7381], ["Be", 0.7003, 0.7991, 0.3676], ["O", 0.0765, 0.1385, 0.3536], ["O", 0.9136, 0.9848, 0.4577], ["N", 0.4705, 0.3821, 0.4806], ["O", 0.637, 0.5939, 0.6744], ["N", 0.84, 0.5842, 0.33], ["Hf", 0.0353, 0.1859, 0.4397], ["Hf", 0.1939, 0.6301, 0.3059], ["O", 0.9412, 0.4216, 0.6094], ["Hf", 0.7336, 0.9403, 0.4867], ["Be", 0.2367, 0.4401, 0.651], ["O", 0.1591, 0.7384, 0.5751], ["Be", 0.0883, 0.4074, 0.8443], ["Hf", 0.6105, 0.1138, 0.8006], ["N", 0.5101, 0.7496, 0.6464], ["H", 0.7361, 0.6551, 0.2229], ["H", 0.0722, 0.3871, 0.2498], ["H", 0.4919, 0.4469, 0.2272], ["H", 0.8215, 0.3105, 0.2428], ["H", 0.9889, 0.7031, 0.8832], ["H", 0.5867, 0.5296, 0.8957], ["H", 0.8944, 0.4029, 0.8823], ["H", 0.6514, 0.6879, 0.921]]}, "structure_after_r2scan": {"lattice_angstrom": [[11.0, 0.0, 0.0], [-5.5, 9.526, 0.0], [0.0, 0.0, 22.915]], "sites_fractional": [["Mo", 0.2272, 0.7414, 0.0646], ["S", 0.8949, 0.4085, 0.9965], ["S", 0.8942, 0.4069, 0.1325], ["Mo", 0.3933, 0.0743, 0.0634], ["S", 0.0614, 0.7405, 0.9958], ["S", 0.0607, 0.7435, 0.1326], ["Mo", 0.2264, 0.2403, 0.0628], ["S", 0.893, 0.9072, 0.9947], ["S", 0.8954, 0.9106, 0.1307], ["Mo", 0.3938, 0.5748, 0.0644], ["S", 0.0605, 0.2424, 0.9946], ["S", 0.0606, 0.2395, 0.1316], ["Mo", 0.5604, 0.909, 0.065], ["S", 0.2274, 0.5751, 0.9962], ["S", 0.2274, 0.5744, 0.133], ["Mo", 0.5603, 0.4065, 0.0629], ["S", 0.2273, 0.074, 0.9946], ["S", 0.2266, 0.0746, 0.1315], ["Mo", 0.7281, 0.7416, 0.0641], ["S", 0.3935, 0.4087, 0.9952], ["S", 0.3925, 0.4055, 0.1309], ["Mo", 0.8939, 0.0751, 0.0626], ["S", 0.5599, 0.7438, 0.9975], ["S", 0.5615, 0.7413, 0.1329], ["Mo", 0.727, 0.2412, 0.0637], ["S", 0.3936, 0.9069, 0.9962], ["S", 0.3933, 0.9091, 0.1329], ["Mo", 0.8959, 0.5748, 0.0648], ["S", 0.5603, 0.2401, 0.9948], ["S", 0.56, 0.2409, 0.1316], ["Mo", 0.0606, 0.9083, 0.063], ["S", 0.7312, 0.5743, 0.9969], ["S", 0.7261, 0.5715, 0.1309], ["Mo", 0.0613, 0.4077, 0.0642], ["S", 0.7253, 0.0741, 0.9955], ["S", 0.7289, 0.076, 0.1322], ["O", 0.3364, 0.0473, 0.6606], ["Be", 0.3715, 0.1974, 0.298], ["O", 0.4241, 0.0384, 0.84], ["O", 0.845, 0.874, 0.7065], ["Be", 0.3311, 0.6877, 0.6724], ["Hf", 0.9514, 0.3587, 0.5263], ["Be", 0.4265, 0.8029, 0.7789], ["O", 0.7608, 0.0676, 0.8294], ["O", 0.2612, 0.7862, 0.6774], ["Be", 0.2776, 0.8952, 0.8297], ["O", 0.3278, 0.9789, 0.4714], ["Hf", 0.7055, 0.1877, 0.4229], ["Hf", 0.2909, 0.3387, 0.5281], ["O", 0.8195, 0.1548, 0.4959], ["Be", 0.7494, 0.5504, 0.6435], ["Be", 0.1669, 0.0505, 0.5231], ["O", 0.7482, 0.6023, 0.7804], ["O", 0.0511, 0.9104, 0.5516], ["N", 0.6028, 0.2831, 0.7981], ["Be", 0.183, 0.0652, 0.8111], ["Hf", 0.6589, 0.4143, 0.5012], ["Be", 0.4446, 0.9136, 0.4785], ["N", 0.06, 0.369, 0.2923], ["O", 0.2966, 0.0877, 0.3499], ["O", 0.0775, 0.2651, 0.5232], ["O", 0.1853, 0.3866, 0.4156], ["O", 0.8257, 0.8422, 0.8348], ["O", 0.2616, 0.2333, 0.2751], ["Be", 0.9072, 0.2906, 0.322], ["O", 0.3554, 0.6594, 0.7368], ["O", 0.0479, 0.2457, 0.8172], ["Hf", 0.2622, 0.3434, 0.7811], ["Be", 0.7247, 0.9063, 0.8287], ["N", 0.7041, 0.5659, 0.4368], ["Hf", 0.5801, 0.4191, 0.7421], ["Hf", 0.0646, 0.6399, 0.6556], ["Hf", 0.618, 0.4447, 0.3304], ["Be", 0.0659, 0.7789, 0.5362], ["Be", 0.6267, 0.2102, 0.2986], ["O", 0.9045, 0.6901, 0.6277], ["O", 0.1919, 0.1407, 0.4647], ["O", 0.6044, 0.6416, 0.3415], ["N", 0.0982, 0.5853, 0.3874], ["O", 0.6686, 0.5063, 0.5786], ["O", 0.3231, 0.3886, 0.6165], ["O", 0.1482, 0.9155, 0.8239], ["Hf", 0.2587, 0.176, 0.6505], ["Hf", 0.2058, 0.7979, 0.4168], ["Hf", 0.5566, 0.6873, 0.7287], ["N", 0.7605, 0.4364, 0.6935], ["O", 0.1333, 0.518, 0.4997], ["Be", 0.1942, 0.9223, 0.3246], ["N", 0.839, 0.4069, 0.4671], ["Hf", 0.3043, 0.6769, 0.5444], ["O", 0.5234, 0.2619, 0.2802], ["N", 0.8609, 0.246, 0.7396], ["O", 0.3084, 0.2069, 0.8293], ["O", 0.6007, 0.1284, 0.623], ["O", 0.0551, 0.8189, 0.3705], ["O", 0.0814, 0.0515, 0.76], ["Hf", 0.7784, 0.2703, 0.6622], ["N", 0.5581, 0.1989, 0.5004], ["Be", 0.1515, 0.0937, 0.3084], ["O", 0.0341, 0.7271, 0.4741], ["Be", 0.4478, 0.9507, 0.3297], ["Be", 0.4423, 0.19, 0.8294], ["O", 0.3776, 0.2902, 0.7184], ["Hf", 0.3974, 0.1862, 0.4334], ["O", 0.8077, 0.7467, 0.2291], ["N", 0.6118, 0.6098, 0.8829], ["O", 0.5977, 0.2861, 0.3906], ["N", 0.7937, 0.328, 0.2875], ["N", 0.2996, 0.1617, 0.5643], ["O", 0.91, 0.6548, 0.8508], ["O", 0.0289, 0.602, 0.2546], ["Be", 0.3598, 0.9401, 0.6933], ["N", 0.47, 0.5137, 0.7816], ["Be", 0.518, 0.6354, 0.8337], ["Be", 0.889, 0.5045, 0.2843], ["Be", 0.0317, 0.3707, 0.7301], ["Hf", 0.2307, 0.3663, 0.3274], ["N", 0.9259, 0.3858, 0.8444], ["N", 0.472, 0.9004, 0.5516], ["O", 0.6227, 0.7754, 0.43], ["Be", 0.8908, 0.224, 0.8155], ["Be", 0.2272, 0.6144, 0.7836], ["Hf", 0.5602, 0.6204, 0.59], ["O", 0.2149, 0.5589, 0.6312], ["N", 0.5684, 0.7963, 0.8054], ["Hf", 0.4381, 0.0765, 0.5644], ["N", 0.1348, 0.3163, 0.7033], ["O", 0.0477, 0.0665, 0.6422], ["Hf", 0.6119, 0.933, 0.6178], ["Be", 0.8982, 0.0631, 0.3457], ["Hf", 0.8798, 0.5027, 0.7777], ["O", 0.5855, 0.0738, 0.3313], ["Hf", 0.9034, 0.59, 0.4145], ["O", 0.5844, 0.9857, 0.4435], ["Hf", 0.9046, 0.8709, 0.6148], ["O", 0.9994, 0.7003, 0.7327], ["O", 0.8163, 0.9007, 0.3367], ["N", 0.7193, 0.8367, 0.5714], ["O", 0.1016, 0.9484, 0.2766], ["O", 0.3379, 0.7528, 0.4618], ["Be", 0.1492, 0.5043, 0.4311], ["O", 0.4913, 0.9617, 0.7327], ["O", 0.2849, 0.7674, 0.8111], ["O", 0.5449, 0.5096, 0.2536], ["O", 0.8078, 0.0809, 0.648], ["N", 0.8689, 0.1805, 0.3783], ["N", 0.4211, 0.5743, 0.5238], ["Hf", 0.9524, 0.1104, 0.7127], ["Be", 0.4917, 0.5939, 0.292], ["N", 0.3408, 0.5699, 0.3006], ["O", 0.2271, 0.4961, 0.824], ["Hf", 0.9126, 0.7951, 0.303], ["N", 0.2909, 0.8398, 0.3305], ["Hf", 0.5161, 0.5557, 0.4321], ["Be", 0.7623, 0.6706, 0.8451], ["O", 0.4237, 0.3858, 0.37], ["Hf", 0.9579, 0.8332, 0.7756], ["O", 0.0684, 0.5238, 0.7387], ["Be", 0.6845, 0.7892, 0.3685], ["O", 0.0626, 0.127, 0.3524], ["O", 0.8969, 0.9713, 0.4595], ["N", 0.4554, 0.3702, 0.4787], ["O", 0.6256, 0.5806, 0.6736], ["N", 0.8295, 0.5814, 0.3278], ["Hf", 0.0214, 0.1702, 0.4402], ["Hf", 0.1826, 0.6203, 0.3043], ["O", 0.9291, 0.4075, 0.6086], ["Hf", 0.7162, 0.9287, 0.4875], ["Be", 0.2205, 0.4243, 0.6496], ["O", 0.1427, 0.7228, 0.5745], ["Be", 0.0785, 0.3916, 0.8434], ["Hf", 0.6051, 0.0983, 0.7962], ["N", 0.4937, 0.7326, 0.6451], ["H", 0.7186, 0.6604, 0.2269], ["H", 0.0534, 0.3826, 0.2486], ["H", 0.4804, 0.4352, 0.2281], ["H", 0.8078, 0.3056, 0.2453], ["H", 0.977, 0.6853, 0.8824], ["H", 0.5677, 0.5078, 0.8953], ["H", 0.8897, 0.3923, 0.8844], ["H", 0.6314, 0.6666, 0.92]]}, "definitions": "The barrier for holes is the channel's valence edge less the insulator's, and that for electrons is the insulator's conduction edge less the channel's. By our own rule, the glass's valence edge passes over one filled level for every 20 anions, which in oxides usually puts it 0.2 to 0.7 eV under the highest, and with nitrogen can put it further. Its conduction edge passes over up to as many empty levels that are spread over fewer than ten atoms.", "run_times": ["r²SCAN and HSE06 on the channel in our DFT code, 2 runs (3 to 12 atoms): 8 to 30 s each on 16 vCPUs (AMD EPYC, Intel Xeon).", "melt, quench and vibrations of the glass with PET-MAD, 6 runs (120 atoms): 2,384 to 2,789 s each on 4 vCPUs (AMD EPYC).", "r²SCAN relaxation of the glass in our DFT code, 6 runs (120 atoms): 161 to 2,088 s each on 16 vCPUs (AMD EPYC, Intel Xeon).", "levels of the glass in our DFT code, once with HSE06 and twice with dielectric-dependent PBE0, 6 runs (120 atoms): 482 to 999 s each on 16 vCPUs (AMD EPYC, Intel Xeon).", "melt and quench of the film with PET-MAD, 16 runs (145 atoms): 2,393 to 2,933 s each on 4 vCPUs (AMD EPYC).", "relaxation of the sheet on the film with PET-MAD and D3, 16 runs (181 atoms): 491 to 1,113 s each on 4 vCPUs (AMD EPYC).", "r²SCAN+rVV10 relaxation of the stack in our DFT code, 16 runs (181 atoms): 78 to 226 s each on 16 vCPUs (AMD EPYC, Intel Xeon)."]}